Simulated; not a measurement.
{"formula": "K2MgMnF6", "space_group": "Fm-3m", "property": "effective masses", "method": {"name": "r²SCAN+U without spin–orbit coupling or phonons, as the bare bands' conductivity masses, averaged over each edge's carriers at 300 K", "program": "The DFT code and BoltzTraP2 26.3.1"}, "notes": ["The distance to the next band is the least at one k-point, among the states within 0.1 eV of the edge.", "The masses are averaged over magnetic domains.", "The moments are held in their order, which a real crystal may have lost at 300 K. Another order, even of nearly the same energy, can halve or double a heavy mass.", "These masses can depend strongly on the U, and with the same U two codes differed by a quarter in one of our tests. Real carriers in such a crystal may hop as small polarons, which are left out.", "The remaining notes are on the crystal's structure and ground state.", "In our tests on five chlorides and bromides, the gap in r²SCAN with a U was up to 1.5 eV too narrow. We have tested no fluoride, whose gap may be several eV too narrow.", "r²SCAN+U can choose the wrong magnetic order, or give one to a crystal that really has none."], "caution": "Some of these results are doubtful; see the notes after them.", "structure": {"cell": {"a": 8.168}, "sites": [["K", "8c", 0.25, 0.25, 0.25], ["Mg", "4a", 0, 0, 0], ["Mn", "4b", 0.5, 0.5, 0.5], ["F", "24e", 0.2424, 0, 0]], "relaxed_in": "r²SCAN+U (U = 1.7 eV on Mn)", "starting_structure": "a calculated one from the Alexandria database"}, "values": {"electron_mass_mₑ": 0.54, "electron_density_of_states_mass_mₑ": 0.53, "effective_density_of_conduction_states_at_300_K_per_cm3": 9.8e+18, "distance_to_the_next_conduction_band_of_its_spin_eV": 0.91, "hole_mass_mₑ": 8.7, "hole_density_of_states_mass_mₑ": 9.2, "effective_density_of_valence_states_at_300_K_per_cm3": 7e+20, "distance_to_the_next_valence_band_of_its_spin_eV": 0.01}, "ground_state": {"method": "r²SCAN+U", "program": "dft", "energy_above_hull_meV_per_atom": 1, "magnetic_order": "antiferromagnetic"}, "notes_on_the_results": {"notes": ["The magnetic cell is twice as large as the crystal's primitive cell. That folds the bands, so the next band can be the same one, brought from another wavevector."], "on_the_method": {"known_error": "We have no test on magnets or on bands as narrow as its holes', whose masses depend strongly on the functional and the U, and whose real carriers often hop as small polarons."}}, "run_times": {"this_property": ["r²SCAN+U single point with band energies, 6 runs (20 atoms, 216 k-points, spin-polarised): from 6 s (bands at 1 k-point) to 60 s (bands at 320 k-points) on 16 vCPUs, summing to 2.5 min.", "BoltzTraP2, band interpolation and Boltzmann transport (20 atoms, 6 bands, 198 irreducible k-points): 4 s on 4 vCPUs (Intel Xeon).", "Together these used 41 vCPU-minutes."]}}